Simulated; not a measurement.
{"formula": "Mg2UO2(PO4)2", "space_group": "C2/m", "property": "refractive index and optical absorption", "method": {"name": "r²SCAN by independent particles, moved to HSE06's gap, without excitons, local fields, phonons or spin–orbit coupling", "program": "dft", "known_error": "In our tests on 54 crystals with direct gaps over 1.2 eV, it missed the refractive index measured below the gap by 3% on average, while Abbe numbers were about a quarter too high, and absorption near the edge was often only half the measured."}, "notes": ["The onsets share the error of HSE06's gap. In our three tests on gaps that end in an empty f level, HSE06 without spin–orbit coupling lay 0 to 1.1 eV above the measured optical gap.", "Coordinates of k are in the reciprocal axes of the conventional cell.", "The remaining notes are on the crystal's structure and ground state.", "Where empty 5f levels set the gap, that in r²SCAN can be far narrower than a hybrid functional's, and we haven't tested it against measurement.", "With spin–orbit coupling a gap in r²SCAN is usually too narrow, so it needn't be nearer the real one than the gap without."], "caution": "Some of these results are doubtful; see the notes after them.", "values": {"refractive_index_at_long_wavelengths": 1.75, "electronic_permittivity": 3.05, "refractive_index_at_589_nm": 1.78, "refractive_index_at_589_nm_by_polarisation": {"at 10° from c": 1.72, "along b": 1.8, "nearly perpendicular to the bc plane": 1.81}, "birefringence_at_long_wavelengths": 0.093, "birefringence_at_589_nm": 0.095, "abbe_number": 31, "onset_of_direct_absorption_at_1_per_μm_eV": 4.17, "onset_above_band_gap_eV": 0.32, "onset_of_direct_absorption_at_10_per_μm_eV": 4.63, "direct_absorption_at_589_nm_per_μm": 0, "efficiency_of_an_ideal_solar_cell_0.5_μm_thick_by_direct_absorption_percent": 0.0}, "structure": {"cell": {"a": 13.895, "b": 5.666, "c": 5.153, "beta": 110.18}, "sites": [["Mg", "4e", 0.25, 0.25, 0], ["U", "2a", 0, 0, 0], ["P", "4i", 0.3666, 0, 0.6125], ["O", "4i", 0.1237, 0, 0.9267], ["O", "4i", 0.2901, 0, 0.7679], ["O", "4i", 0.3123, 0, 0.2996], ["O", "8j", 0.0648, 0.2792, 0.3047]], "relaxed_in": "r²SCAN", "starting_structure": "a guess, made by putting other elements into another crystal's structure, and relaxing or resizing it with learned potentials"}, "ground_state": {"method": "r²SCAN", "program": "dft", "energy_above_hull_meV_per_atom": 0, "magnetic_order": "none"}, "notes_on_the_results": {"notes": ["Every transition is moved up by 1.68 eV, which makes the least direct gap 3.88 eV, as in HSE06. The band gap in HSE06 is 3.84 eV, and without phonons nothing is absorbed between the two.", "The transition across r²SCAN's least direct gap, at a point near k = (1, 0.2, 0), is forbidden or nearly so: its Kane energy 2|p|²/m is under 0.01 eV. No transition at that point up to 3.0 eV higher has a mean Kane energy of 1 eV.", "Some polarisation reaches 1 per μm at 4.14 eV, and at 4.61 eV all of them do, a spread of 0.47 eV. The first polarisation lies at 54° from c and the last at 26° from a, 82° apart.", "Up to 11 eV, the mean ε₂, smoothed by 0.1 eV, has peaks of 2.3 at 5.0 eV, 1.2 at 5.9 eV, 1.6 at 7.6 eV and 1.3 at 9.2 eV.", "With an empty 5f shell, the real absorption can begin far under HSE06's gap. UO₃'s begins about 1 eV under it (Wei et al., Chem. Sci. 16, 6744, 2025), and uranyl salts absorb from 2.5 eV (Skrodzki et al., Sci. Rep. 8, 11629, 2018), though our HSE06 gives UO₂F₂ a gap of 5.0 eV. If p, d or f levels of uranium form a band edge, spin–orbit coupling mixes them, which can brighten a weak or forbidden transition, though not one that parity forbids, and can shrink the spread between polarisations. r²SCAN misplaces the f levels of uranium, so the transitions from or to them are unreliable.", "Spin–orbit coupling, which is left out, narrows the least direct gap by 0.19 eV, and may move the onsets by as much."]}, "run_times": {"this_property": ["HSE06 single point with band energies (15 atoms, 48 k-points, bands at 4 k-points): 44 s on 16 vCPUs (AMD EPYC).", "r²SCAN single point with independent-particle optics (15 atoms, 84 k-points, 42-point k-mesh for the optics, 107 bands, k·p interpolation between the k-points): 1.8 min on 4 vCPUs (Intel Xeon).", "r²SCAN single point with independent-particle optics (15 atoms, 84 k-points, 1 k-point for the optics, 34 empty bands): 37 s on 4 vCPUs (Intel Xeon).", "Together these used 22 vCPU-minutes."]}}